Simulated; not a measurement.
{"formula": "SrCO3", "space_group": "Pnma", "property": "quasiparticle band gap", "method": {"name": "G₀W₀ from r²SCAN, without phonons or spin–orbit coupling, but for the values that name the coupling", "program": "dft", "known_error": "In our tests on 11 crystals to which it gave over 7 eV, G₀W₀ from r²SCAN missed the measured band gap by 0.45 eV on average and by up to 0.9, and was too wide in all five oxides and too narrow in three of four fluorides."}, "notes": ["For the gap with spin–orbit coupling, each band edge is moved as the coupling moves it in r²SCAN.", "Excitons absorb light below this gap: by some tens of meV in a covalent semiconductor, by up to several tenths of an eV in an oxide, and by 1 to 4 eV where molecular ions or separate groups, such as NO₂⁻ or VO₄³⁻, hold them.", "The DFT code gives the quasiparticle levels, and our own scripts extrapolate them in plane waves and k-points and interpolate them onto a denser mesh of k-points.", "Coordinates of k are in the reciprocal axes of the conventional cell."], "caution": "Some of these results are doubtful; see the notes after them.", "structure": {"cell": {"a": 5.987, "b": 5.114, "c": 8.434}, "sites": [["Sr", "4c", 0.2434, 0.25, 0.0837], ["C", "4c", 0.087, 0.25, 0.7416], ["O", "4c", 0.0963, 0.25, 0.5894], ["O", "8d", 0.0876, 0.0321, 0.8183]], "relaxed_in": "r²SCAN", "starting_structure": "a measured one from the Crystallography Open Database"}, "values": {"band_gap_eV": 8.22, "gap_type": "indirect, but nearly direct", "valence_top_at": "zone-boundary point k = (0.5, 0, 0)", "conduction_bottom_at": "Γ", "least_direct_gap_eV": 8.24, "least_direct_gap_at": "Γ", "numerical_error_eV": 0.11, "quasiparticle_weight_at_valence_top": 0.81, "quasiparticle_weight_at_conduction_bottom": 0.85, "gap_between_the_same_states_in_r²SCAN_eV": 5.14, "gap_between_the_same_states_with_bare_exchange_eV": 15.8, "band_gap_with_spin_orbit_eV": 8.22, "least_direct_gap_with_spin_orbit_eV": 8.24}, "ground_state": {"method": "r²SCAN", "program": "dft", "energy_above_hull_meV_per_atom": 0, "band_gap_eV": 5.14, "magnetic_order": "none"}, "notes_on_the_results": {"notes": ["Other k-points, in another valley or along a flat band, lie so near an edge in energy that whether the gap is direct is too close to tell. Taken at face value, the valence band is 0.02 eV lower at Γ than at the zone-boundary point k = (0.5, 0, 0).", "On 32 k-points, with the screening and the empty bands cut off at 100 eV, G₀W₀'s gap is an unconverged 7.73 eV. Extrapolating the mesh, from 16 and 32 points, changes that by 0.00 eV. Extrapolating the basis, by runs with harder PAW files and cutoffs of up to 260 eV on a coarser mesh, and by a remainder that is fitted to higher cutoffs in small cells, changes it by +0.49 eV. The numerical error is about ±0.11 eV, mostly from the basis.", "Leaving out phonons usually makes so wide a gap wider than the real one, but G₀W₀ itself can fall short here, and the two errors then partly cancel: against measured gaps with the phonons' narrowing removed, G₀W₀ from r²SCAN was 0.3 eV too narrow in MgO and 0.9 in LiF.", "Spin–orbit coupling changes r²SCAN's gap by under 0.02 eV."]}, "run_times": {"this_property": ["G₀W₀@r²SCAN quasiparticle energies with their ground state, 4 runs (20 atoms): from 10 s (2 k-points, 650 bands, 100 eV screening cutoff) to 35 s (16 k-points, 650 bands, 100 eV screening cutoff) on 4 vCPUs (AMD EPYC), summing to 95 s.", "G₀W₀@r²SCAN quasiparticle energies with their ground state, 2 runs (20 atoms): 28 s (32 k-points, 650 bands, 100 eV screening cutoff) and 39 s (2 k-points, 2,523 bands, 260 eV screening cutoff) on 16 vCPUs (AMD EPYC).", "r²SCAN single point with band energies (20 atoms, 36 k-points, bands at 6 k-points): 10 s on 4 vCPUs (AMD EPYC).", "r²SCAN+SOC single point with band energies (20 atoms, 36 k-points, with a search for the band edges over many further k-points): 13 s on 16 vCPUs (AMD EPYC).", "Together these used 28 vCPU-minutes."]}}